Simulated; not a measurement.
{"film": "amorphous Ga–Zn oxide (Ga:Zn = 1:1)", "defect": "an oxygen vacancy", "method": "Plane-wave PAW DFT in VASP 6.6.1, with the potentials In_d, Ga_d_GW, Zn, O and H, at 450 eV, in a periodic amorphous cell of about 72 metal atoms, made self-consistent at the one k-point (¼, ¼, ¼). Each run begins with a rough one in PBEsol, which in a charged cell gives a BRMIX warning, as it starts from neutral atoms. Every run is a single point at a structure that r²SCAN relaxed in our DFT code, in a cell that a learned potential had quenched. A defect's structure is a minimum from a search about one site. It needn't be the lowest there, nor its charge the stable one. The cell has one defect for about 100 O, and a uniform background cancels any charge. Its O are matched to the perfect film's by the least movement, which also names any vacant site, and a distance from the defect is from the nearest of that site and its H. r²SCAN and LAK are meta-GGAs, and HSE06 is a screened hybrid. A quadrupole coupling, as NMR sees it, is C_Q = eQV_zz/h, where V_zz is the largest principal value in size of the electric field gradient at the nucleus, with the atoms at rest and no spin. η is that tensor's asymmetry, from 0 to 1, and near 1 the sign of C_Q means little. Q is 2.85783 for ²H, −25.58 for ¹⁷O, 772 for ¹¹⁵In, 107 for ⁷¹Ga and 122 for ⁶⁷Zn, in mb (Pyykkö, Mol. Phys. 116, 1328, 2018), the last good to 8%. The cores are frozen, so their polarisation is left out. The atoms described are any H, any hydroxyl's O, the nearest metal to any H on metal and, where electrons are trapped, the nearby metal or pair of metals whose spheres gain most s electrons in r²SCAN. Beside an H, those must also match the metals that hold the electrons in our DFT code. If that leaves no O or no metal, the most changed one is added, which is that within 4 Å whose 1s level the defect moves most, up or down. In, Ga and Zn count as bonded to O within 2.65, 2.35 and 2.5 Å, and to H within 2.45, 2.2 and 2.25, and H to O within 1.3.", "film's_making": "The film is modelled by 8 cubic, periodic and stoichiometric cells of 162 atoms, with no surface and no hydrogen of their own. A learned potential cooled each from a melt, at 10 K/ps from 1,900 to 700 K, at no pressure. r²SCAN relaxed the cells to zero pressure, though a cube keeps a shear stress of about 1 GPa, and aged them: it put a vacancy (neutral, and +2) or a proton at each O, or a hydride beside each metal atom, relaxed, undid that and relaxed again, and kept any form that was over 0.04 eV lower with no O–O or metal–metal bond. A wider search can still find lower ones. A sputtered or ALD film isn't made so, and its structure may differ.", "known_errors": "Against PySCF's r²SCAN with all electrons in 11 small molecules, the gradients at In, Ga and Zn were on average 10 to 12% too small with the usual potentials, and 2 to 4% with semicore ones, which free the next s and p shells. With either they were about 4% too small at O, and 3% too large at H. In four cells of amorphous InGaZnO₄, semicore potentials raised In's by 10%, Ga's by 9% and Zn's by 4%. No value here is corrected for that. In five defects' cells with the usual potentials, a cutoff of 600 eV or four k-points moved an element's in r²SCAN by under 1% on average. No larger cell was tried, and no second code has repeated a film.", "lab_check": "Against seven measured couplings of Zn, Ga and O in crystalline oxides and hydroxides, r²SCAN's median miss was 20%, which misses our bar of 15%, LAK's 20% and HSE06's 18%. r²SCAN's were 20 to 26% too small at three Ga, 43% at the one Zn, and up to 17% too large at three O. With semicore potentials, which we tried afterwards, its median miss was 18%. We found none at In or H, or in a film.", "series": "Quadrupole couplings: oxygen vacancies in amorphous Ga–Zn oxide (Ga:Zn = 1:1)", "cell": {"name": "cell 2, site 155", "atoms_with_no_defect": "Ga36 Zn36 O90", "side_Å": 12.53, "film's_density_g/cm³": 5.17}, "charge": "0", "metals_about_the_vacant_site_in_the_perfect_film": "GaZn2", "atoms_within_4_Å_of_the_defect_or_described_below,_by_their_numbers_in_this_cell,_xyz_in_Å": "the vacant site: 0.00 0.00 0.00; Ga 28: 0.30 0.80 -1.17; Zn 70: 1.40 -0.65 0.38; Zn 68: -2.03 0.04 0.84; O 136: -1.35 -1.52 1.70; O 114: -1.72 1.94 0.77; O 112: -1.12 1.29 -2.28; O 91: 1.23 -2.00 1.83; O 148: 0.46 2.89 -0.90; O 139: 1.81 0.75 -2.38; Ga 0: -0.17 2.96 0.87; O 141: 3.08 0.41 0.64; O 155: 2.65 -1.73 -0.88; O 130: 0.41 -3.41 -0.29; O 117: 1.40 2.59 1.79; Ga 22: -0.42 -3.16 1.42; O 145: -3.48 -0.82 -0.35; Ga 16: 1.30 -0.93 3.32; Zn 65: 2.38 -1.08 -2.70; O 100: 0.23 0.48 3.72; Ga 3: 3.00 2.17 0.99; Zn 52: -2.84 -2.55 -1.09", "nuclei": [{"nucleus": "¹⁷O of atom 139", "is": "the most changed O within 4 Å", "neighbours_(and_how_many_O_each_metal_has)": "Ga at 1.86 Å (4 O), Ga at 1.94 Å (3 O), Zn at 1.94 Å (4 O)", "from_the_defect_Å": 3.08, "in_the_perfect_film": "Ga at 1.84 Å (4 O), Ga at 1.87 Å (4 O), Zn at 1.95 Å (4 O)", "moved_from_there_Å": 0.12, "in_the_perfect_film_in_r²SCAN": {"C_Q_MHz": 4.83, "η": 0.69}, "C_Q_MHz": {"r²SCAN": 3.94, "LAK": 3.8, "HSE06": 4.08}, "η": {"r²SCAN": 0.72, "LAK": 0.74, "HSE06": 0.73}}, {"nucleus": "⁷¹Ga of atom 28", "is": "a metal with a share of the trapped electrons", "neighbours": "O at 1.87, 1.94 and 2.11 Å; nearest metal Zn at 2.39 Å", "from_the_defect_Å": 1.45, "in_the_perfect_film": "O at 1.76, 1.83, 1.84 and 1.96 Å; nearest metal Ga at 2.73 Å", "moved_from_there_Å": 0.31, "s_electrons_gained_in_r²SCAN": 0.14, "in_the_perfect_film_in_r²SCAN": {"C_Q_MHz": 26.8, "η": 0.66}, "C_Q_MHz": {"r²SCAN": -37.7, "LAK": -39.0, "HSE06": -39.3}, "η": {"r²SCAN": 0.86, "LAK": 0.83, "HSE06": 0.83}}, {"nucleus": "⁶⁷Zn of atom 70", "is": "a metal with a share of the trapped electrons", "neighbours": "O at 1.99, 2.00 and 2.08 Å; nearest metal Ga at 2.39 Å", "from_the_defect_Å": 1.59, "in_the_perfect_film": "O at 1.89, 1.96, 1.98 and 2.01 Å; nearest metal Ga at 2.88 Å", "moved_from_there_Å": 0.32, "s_electrons_gained_in_r²SCAN": 0.06, "in_the_perfect_film_in_r²SCAN": {"C_Q_MHz": 17.1, "η": 0.65}, "C_Q_MHz": {"r²SCAN": 18.3, "LAK": 19.0, "HSE06": 19.1}, "η": {"r²SCAN": 0.65, "LAK": 0.66, "HSE06": 0.68}}], "other_atoms_within_4_Å": {"columns": "the atom (and its neighbours), its distance from the defect in Å, C_Q in MHz in the perfect film in r²SCAN, the same here in r²SCAN, LAK and HSE06, and η here in r²SCAN", "rows": ["Zn 68 (4 O, was 5 O) 2.20 23.3 -25.4 -25.8 -26.5 0.69", "O 136 (Ga2Zn) 2.65 4.72 5.19 4.93 5.40 0.18", "O 114 (GaZn2) 2.70 4.24 4.86 4.60 4.98 0.67", "O 112 (Ga3) 2.85 -2.61 -2.80 -2.65 -2.87 0.80", "O 91 (Ga2Zn) 2.98 4.44 4.72 4.47 4.86 0.50", "O 148 (Ga4) 3.07 3.42 3.04 2.91 3.11 0.68", "Ga 0 (4 O) 3.09 19.4 17.2 17.0 17.8 0.29", "O 141 (GaZn2) 3.17 -4.39 4.34 4.10 4.42 0.88", "O 155 (GaZn3) 3.28 3.42 -3.28 -3.17 -3.40 0.63", "O 130 (Ga2Zn) 3.44 5.72 5.09 4.77 5.27 0.37", "O 117 (Ga2Zn) 3.45 5.33 4.94 4.61 5.13 0.90", "Ga 22 (6 O, was 5 O) 3.49 12.6 -17.7 -17.8 -18.2 0.29", "O 145 (Zn4) 3.59 -2.80 -2.47 -2.39 -2.52 0.55", "Ga 16 (4 O) 3.68 -21.2 -22.8 -22.9 -23.9 0.54", "Zn 65 (4 O) 3.76 24.1 23.7 24.2 24.1 0.46", "O 100 (GaZn2) 3.76 4.29 4.59 4.27 4.74 0.44", "Ga 3 (4 O) 3.83 18.8 19.1 19.2 20.1 0.95", "Zn 52 (4 O) 3.97 -13.8 19.7 20.1 19.9 0.70"]}, "run_times": ["r²SCAN ground state, with core levels and field gradients, in VASP, 2 runs (161 to 162 atoms): 324 to 400 s each on 16 vCPUs (AMD EPYC, Intel Xeon).", "LAK ground state, with core levels and field gradients, in VASP (161 atoms): 532 s on 16 vCPUs (Intel Xeon).", "HSE06 ground state, with core levels and field gradients, in VASP (161 atoms): 3,785 s on 16 vCPUs (AMD EPYC)."]}